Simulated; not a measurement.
{"formula": "LaAu11Zn", "space_group": "C2/m", "property": "Mössbauer parameters", "of": {"nucleus": "197Au"}, "method": {"name": "r²SCAN", "program": "dft", "known_error": "Those of linear gold(I) were 11 to 38% too small, and those of square-planar gold(III) up to 1.9 mm/s off, most of all where the measured one is near zero."}, "notes": ["Spin–orbit coupling is left out, which can move the gradients at and beside Au. In our tests it moved some heavy elements' by next to nothing, and Bi's in Bi₂Se₃ by over half.", "Where the asymmetry is near 1, the signs and Vzz's axis say little."], "structure": {"cell": {"a": 5.517, "b": 13.342, "c": 7.136, "beta": 110.36}, "sites": [["La", "2a", 0, 0, 0], ["Au", "2c", 0, 0, 0.5], ["Au", "4e", 0.25, 0.25, 0], ["Au", "8j", 0.0895, 0.3945, 0.2202], ["Au", "8j", 0.1684, 0.1715, 0.3506], ["Zn", "2d", 0, 0.5, 0.5]], "relaxed_in": "r²SCAN", "starting_structure": "a calculated one from the Alexandria database"}, "values": {"sites": {"Au1": {"isomer_shift_mm_per_s": null, "quadrupole_splitting_mm_per_s": 1.63, "Vzz_1e21_V_per_m2": 15.3, "asymmetry": 0.04, "Vzz_axis": "at 52° to its shortest bond (to Zn)"}, "Au2": {"isomer_shift_mm_per_s": null, "quadrupole_splitting_mm_per_s": 2.1, "Vzz_1e21_V_per_m2": 17.2, "asymmetry": 1.0}, "Au3": {"isomer_shift_mm_per_s": null, "quadrupole_splitting_mm_per_s": -1.99, "Vzz_1e21_V_per_m2": -18.5, "asymmetry": 0.25, "Vzz_axis": "at 38° to its shortest bond (to Zn)"}, "Au4": {"isomer_shift_mm_per_s": null, "quadrupole_splitting_mm_per_s": 1.65, "Vzz_1e21_V_per_m2": 13.5, "asymmetry": 0.99}}}, "ground_state": {"method": "r²SCAN", "program": "dft", "energy_above_hull_meV_per_atom": 16, "magnetic_order": "none"}, "notes_on_the_results": {"notes": ["The parameters are for atoms at rest. Velocities are for the γ ray of 77.3 keV. The splitting has the sign of eQVzz, for the ground level's tabulated quadrupole moment Q of +547 mb (Stone, IAEA, INDC(NDS)-0833, 2021). A site's number counts its element's sites in the structure's order.", "At Au1 the isomer shift comes out as +0.48 mm/s.", "At Au2 the isomer shift comes out as +0.36 mm/s.", "At Au2 the asymmetry is so near 1 that the quadrupole splitting and Vzz have no sign.", "At Au3 the isomer shift comes out as +1.10 mm/s.", "At Au4 the isomer shift comes out as +0.94 mm/s.", "At Au4 the asymmetry is so near 1 that the quadrupole splitting and Vzz have no sign.", "By Löwdin's projections in the DFT code, Au1's d orbitals hold 9.73 electrons, and dxy + dx²−y² − (dxz + dyz)/2 − dz² is 0.00, with z along the axis of Vzz; Au2's d orbitals hold 9.73 electrons, and dxy + dx²−y² − (dxz + dyz)/2 − dz² is −0.01, with z along the axis of Vzz; Au3's d orbitals hold 9.74 electrons, and dxy + dx²−y² − (dxz + dyz)/2 − dz² is +0.02, with z along the axis of Vzz. These counts move charge from anions to cations, so they compare only between sites with like neighbours, and to about 0.03 electron. A positive imbalance makes Vzz more positive, but uneven p orbitals, which aren't counted, often outweigh it.", "The isomer shift is against a source in Pt, from the density at the nucleus by a straight line that is fitted to the measured shifts of 12 sites. It misses those by nearly a fifth of their range, so the shift isn't given as a value."]}, "run_times": {"this_property": ["r²SCAN single point with electric field gradients (13 atoms, 864 k-points): 39 s on 16 vCPUs (Intel Xeon).", "r²SCAN single point with electric field gradients on a coarser k-mesh as a check (13 atoms, 420 k-points): 64 s on 4 vCPUs (Intel Xeon).", "r²SCAN single point (13 atoms, 420 k-points): 30 s on 16 vCPUs (AMD EPYC).", "Together these used 23 vCPU-minutes."]}}